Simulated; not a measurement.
{"formula": "Rb2NaAuF6", "space_group": "I4/m", "property": "refractive index and optical absorption", "method": {"name": "r²SCAN by independent particles, moved to HSE06's gap, without excitons, local fields, phonons or spin–orbit coupling", "program": "dft", "known_error": "In our tests on 54 crystals with direct gaps over 1.2 eV, it missed the refractive index measured below the gap by 3% on average, while Abbe numbers were about a quarter too high, and absorption near the edge was often only half the measured."}, "notes": ["If p, d or f levels of Au form a band edge, spin–orbit coupling mixes them, which can brighten a weak or forbidden transition, though not one that parity forbids.", "If this gap lies between the filled and the empty d levels of Au, excitations within that shell can absorb light far below it.", "The onsets share the error of HSE06's gap. In our one test on a compound with trivalent Cu, Ag or Au, the mixed-valent AgO, HSE06's gap was a few tenths of an eV narrower than the measured one, though it often overstates other metals' gaps between d levels.", "Coordinates of k are in the reciprocal axes of the conventional cell.", "The remaining notes are on the crystal's structure and ground state.", "In our tests on compounds of Rh, Ir, Pd, Pt or Au with oxygen or a halogen, the gap in r²SCAN was typically 30 to 50% narrower than HSE06's, which may itself be too wide."], "structure": {"cell": {"a": 5.81, "c": 9.942}, "sites": [["Rb", "4d", 0, 0.5, 0.25], ["Na", "2a", 0, 0, 0], ["Au", "2b", 0, 0, 0.5], ["F", "4e", 0, 0, 0.2237], ["F", "8h", 0.2146, 0.3275, 0]], "relaxed_in": "r²SCAN", "starting_structure": "a calculated one from the Open Quantum Materials Database"}, "values": {"refractive_index_at_long_wavelengths": 1.54, "electronic_permittivity": 2.37, "refractive_index_at_589_nm": 1.56, "refractive_index_at_589_nm_by_polarisation": {"across c": 1.6, "along c": 1.48}, "birefringence_at_long_wavelengths": 0.111, "birefringence_at_589_nm": 0.12, "abbe_number": 36, "onset_of_direct_absorption_at_1_per_μm_eV": 3.47, "onset_above_band_gap_eV": 0.03, "onset_of_direct_absorption_at_10_per_μm_eV": 6.69, "direct_absorption_at_589_nm_per_μm": 0, "efficiency_of_an_ideal_solar_cell_0.5_μm_thick_by_direct_absorption_percent": 1.1}, "ground_state": {"method": "r²SCAN", "program": "dft", "energy_above_hull_meV_per_atom": 16, "magnetic_order": "none"}, "notes_on_the_results": {"notes": ["Every transition is moved up by 1.57 eV, which makes the least direct gap 3.47 eV, as in HSE06. The band gap in HSE06 is 3.43 eV, and without phonons nothing is absorbed between the two.", "The transition across r²SCAN's least direct gap, at the zone-boundary point k = (0.5, 0.5, 0.5), is weak: its Kane energy 2|p|²/m is 0.05 eV, as a mean over polarisations (0.00 across c and 0.14 along c). No transition at that point up to 3.0 eV higher has a mean Kane energy of 1 eV.", "The polarisations' onsets lie close together: their spread, from where one reaches 1 per μm to where all do, is 0.07 eV.", "Up to 10 eV, the mean ε₂, smoothed by 0.1 eV, has peaks of 0.34 at 3.6 eV, 0.29 at 4.2 eV, 1.2 at 6.8 eV and 7.5 at 8.0 eV.", "Spin–orbit coupling, which is left out, widens the band gap by 0.06 eV, but hardly changes the least direct one.", "In hindsight, the test on AgO probably shows no error of HSE06's."]}, "run_times": {"this_property": ["HSE06 single point with band energies (10 atoms, 4×4×4 k-mesh, bands at 2 k-points): 18 s on 16 vCPUs (Intel Xeon).", "r²SCAN single point with independent-particle optics (10 atoms, 5×5×5 k-mesh, 79 bands, k·p interpolation between the k-points): 32 s on 4 vCPUs (Intel Xeon).", "r²SCAN single point with independent-particle optics (10 atoms, 5×5×5 k-mesh, 1 k-point for the optics, 16 empty bands): 12 s on 4 vCPUs (Intel Xeon).", "Together these used 7.7 vCPU-minutes."]}}